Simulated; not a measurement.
{"subject": "Diffusion of one V adatom on Ru(10-10)", "series": ["Adatoms on Ru(10-10), in which the adatom changes", "V adatoms on metals' hcp (10-10) faces, in which the substrate's metal changes"], "substrate": "The cell has Ru₆₄ and one adatom, in 10.76 × 8.49 Å at 90°, and is 23.3 Å high. It was cut from the hcp crystal (a = 2.691 Å in PBEsol, and r²SCAN+rVV10's c/a of 1.577), with close-packed rows along x, and its lowest 24 atoms are held. The clean slab was relaxed in each semilocal method, also from one random shake, which found nothing lower by over 0.02 eV. No other reconstruction was tried, whatever the real face does.", "method": {"PBEsol": "Plane-wave PAW in the DFT code, with a cutoff of 420 eV (the middle of a smooth one), 3 × 4 k-points shifted off Γ, Gaussian smearing of 0.15 eV extrapolated to zero, and a dipole correction. Spin is collinear, with a free moment. Each site and saddle is converged to 0.03 eV/Å on DFT's own forces, and each saddle's DFT curvature along its path is negative or nearly zero, unless a doubt says otherwise. Forces had an SCF tolerance of 1e-6 eV an atom, which is looser than the default. Each energy had the default, and the program's search for lower electronic states. In a magnetic slab that search keeps the order of the slab's moments.", "r²SCAN+rVV10": "Converged in the same way at its own lattice constant (+0.2%), with a cutoff of 450 eV. Its points began at PBEsol's, and it had no search of its own for other sites or paths.", "RPBE": "Converged in the same way at its own lattice constant (+1.6%), with a cutoff of 420 eV. Its points began at PBEsol's, and it had no search of its own for other sites or paths.", "search": "The learned potential PET-OMat-S v1.0.0 and then PET-OMAD-S v1.0.0, corrected to this case's 23 PBEsol points, proposed the structures. From 10 unlike places it found 2 sites and traced 3 paths between sites, and 6 exchanges with one surface atom, of which DFT followed the lowest if it came within about 0.6 eV of the hops. Every energy here is DFT's, but which sites a saddle joins, and the stability of each point in other directions, rest on that corrected potential. An exchange that DFT didn't follow can still end far below the adatom's lowest site.", "left_out": "The energies have no zero-point or thermal part, and no spin–orbit coupling. The cell is neutral, and the surface has no defects but those named."}, "known_errors": ["Against 87 measured barriers on flat faces, mostly of metals, r²SCAN+rVV10's median error is 26% (0.08 eV), more often too high than too low, which misses our mark of 20%. Between cases that share an adatom or a substrate and differ by over 0.1 eV, it has the right order in 169 of 186 pairs, with a mean error of 47% of the mean difference. The measurements have errors too, and those of different laboratories sometimes differ severalfold. On the 67 that all three have, the median errors are 25% in r²SCAN+rVV10, 26% in PBEsol and 19% in RPBE.", "Against 26 measured adsorption energies of metal atoms, nearly all on metals, r²SCAN+rVV10's median error is 26% (0.53 eV; always guessing the measured median gives 15%), and it binds too strongly in 21. That misses our mark of 10%.", "A harder search from other starts, begun on another potential, was made for 24 random cases of this sort. It changed none of 31 barriers by over 0.03 eV, and 2 more had a value in only one of the searches. Rearranged structures are only met by chance, and it met one over 0.1 eV below the usual search's lowest in 1 of those cases. In one its lowest site was 1.6 eV (20%) higher.", "In 15 random cases on flat metals, two more layers with a finer k-mesh and more vacuum changed barriers by a mean of 0.01 eV (2% of their mean size) and at most 0.03 eV, and adsorption energies by a mean of 0.04 eV (1% or less of their mean size) and at most 0.14 eV. In 1 case the larger cell gave no barrier. In one more the two cells' lowest sites were unlike structures, 2.8 eV apart.", "In 11 random cases on flat metals, a wider cell changed barriers by a mean of 0.01 eV (3% of their mean size) and at most 0.07 eV, and adsorption energies by a mean of 0.04 eV (1% of their mean size) and at most 0.11 eV. In one more the two cells' lowest sites were unlike structures, 1.1 eV apart."], "meanings": "An adsorption energy is from the clean slab and the free atom, and is negative where the atom binds. A barrier for hopping is the highest saddle on the lowest route that was found from the adatom's lowest site to a copy of it, less that site's energy. A structure counts as rearranged, and not as a site, if an atom of the slab has left its place, or if the adatom lies over 2 Å below where it would touch the slab from above (by covalent radii).", "doubts": ["Some of these results are doubtful; see the notes after them."], "energies_eV": {"barrier for hopping, in the easiest direction": {"PBEsol": 0.282, "r²SCAN+rVV10": 0.284, "RPBE": 0.272}, "barrier for hopping, in any other direction": {"PBEsol": 0.875, "r²SCAN+rVV10": 0.962, "RPBE": 0.773}, "adsorption energy": {"PBEsol": -6.084, "r²SCAN+rVV10": -5.077, "RPBE": -4.926}}, "agreement_between_methods": ["The barrier for hopping spans 0.012 eV among these 3 methods, or 4% of their mean size.", "The adsorption energy spans 1.158 eV among these 3 methods, or 22% of their mean size.", "They agree on the sign of each energy that more than one of them gives."], "rates_per_second": {"about": "At 25, 100, 250 and 400 °C, for crossing one copy of that saddle from the site that its barrier counts from, by transition-state theory with no tunnelling or recrossing. Every method takes PBEsol's prefactors, which treat the adatom alone, on a held slab, as a quantum harmonic oscillator. The prefactors haven't been checked against measurements, and an error of 0.1 eV in a barrier changes a rate 49-fold at 25 °C and 5.6-fold at 400 °C.", "hopping, in the easiest direction": {"prefactor": "3.9e12, 3.9e12, 3.9e12, 3.9e12 (from vibrations of 2.8, 3.7 and 8.4 THz at the site, and 2.5 and 9.0 THz across the saddle)", "PBEsol": "6.7e7, 6.1e8, 7.5e9, 3.0e10", "r²SCAN+rVV10": "6.2e7, 5.7e8, 7.2e9, 2.9e10", "RPBE": "9.9e7, 8.3e8, 9.3e9, 3.6e10", "fastest_over_slowest": "1.6, 1.5, 1.3, 1.2"}, "hopping, in any other direction": {"prefactor": "1.7e12, 1.7e12, 1.7e12, 1.7e12 (from vibrations of 2.8, 3.7 and 8.4 THz at the site, and 5.5 and 9.3 THz across the saddle)", "PBEsol": "2.8e-3, 2.6e0, 6.5e3, 4.9e5", "r²SCAN+rVV10": "9.4e-5, 1.8e-1, 9.4e2, 1.1e5", "RPBE": "1.5e-1, 6.3e1, 6.2e4, 2.9e6", "fastest_over_slowest": "1.6e3, 3.6e2, 66, 26"}}, "routes_in_PBEsol": {"barrier for hopping, in the easiest direction": "The route runs along the close-packed rows. On the corrected potential the route has 2 moves, of 1.4 and 1.4 Å, and advances by (2.7, 0.0) Å.", "barrier for hopping, in any other direction": "The route runs across the close-packed rows. On the corrected potential the route has 3 moves, of 1.4, 3.3 and 1.4 Å, and advances by (0.0, 4.2) Å."}, "sites_and_saddles_in_PBEsol": {"lowest site": {"place": "a long bridge, in the trough", "nearest_neighbours_A": "1 Ru at 2.34, 1 Ru at 2.35, 2 Ru at 2.46", "height_over_the_clean_slab's_outermost_atom_A": 1.26, "most_displaced_atom_of_the_slab": "Ru, by 0.05 Å", "adatom's_Bader_charge_e": 0.83, "adatom's_Hirshfeld_moment_muB": 0.0, "change_in_the_work_function_eV": -0.49, "atoms_around_the_adatom_A": "V 0.00 0.00 0.00; Ru -1.38 0.00 -1.89; Ru 1.40 0.00 -1.88; Ru 0.01 2.13 -1.23; Ru 0.01 -2.13 -1.23; Ru -2.68 2.15 -1.23; Ru -2.68 -2.15 -1.23; Ru 2.70 2.15 -1.23; Ru 2.70 -2.15 -1.23"}, "saddle of the hop in the easiest direction": {"energy_over_the_lowest_site_eV": 0.282, "place": "0.5 Å from a hollow of the trough", "nearest_neighbours_A": "1 Ru at 2.14, 1 Ru at 2.39", "height_over_the_clean_slab's_outermost_atom_A": 1.31, "most_displaced_atom_of_the_slab": "Ru, by 0.12 Å", "adatom's_Bader_charge_e": 0.8, "adatom's_Hirshfeld_moment_muB": 0.0, "change_in_the_work_function_eV": -0.45, "adatom's_rough_share_of_the_motion_along_the_path": 0.97, "atoms_around_the_adatom_A": "V 0.00 0.00 0.00; Ru 0.36 -0.35 -2.08; Ru -1.01 1.76 -1.26; Ru 1.66 1.77 -1.26; Ru -0.98 -2.42 -1.26; Ru -2.37 -0.33 -1.94; Ru 1.66 -2.45 -1.27; Ru 3.04 -0.34 -1.95; Ru 0.35 1.80 -3.53"}, "saddle of the hop in another direction": {"energy_over_the_lowest_site_eV": 0.875, "place": "a short bridge, on a row", "nearest_neighbours_A": "2 Ru at 2.12", "height_over_the_clean_slab's_outermost_atom_A": 1.59, "most_displaced_atom_of_the_slab": "Ru, by 0.12 Å", "adatom's_Bader_charge_e": 0.71, "adatom's_Hirshfeld_moment_muB": 0.0, "change_in_the_work_function_eV": -0.72, "adatom's_rough_share_of_the_motion_along_the_path": 0.95, "atoms_around_the_adatom_A": "V 0.00 0.00 0.00; Ru 1.45 0.00 -1.54; Ru -1.45 0.00 -1.54; Ru 0.00 2.11 -2.21; Ru 0.00 -2.12 -2.21; Ru 0.00 0.00 -3.80; Ru 2.72 2.13 -2.25; Ru -2.72 2.13 -2.25; Ru 2.72 -2.14 -2.25; Ru -2.72 -2.14 -2.25"}, "other site 1": {"energy_over_the_lowest_site_eV": 0.263, "place": "0.5 Å from a hollow of the trough", "nearest_neighbours_A": "1 Ru at 2.15, 1 Ru at 2.45, 1 Ru at 2.46", "height_over_the_clean_slab's_outermost_atom_A": 1.32, "most_displaced_atom_of_the_slab": "Ru, by 0.12 Å", "adatom's_Bader_charge_e": 0.8, "adatom's_Hirshfeld_moment_muB": 0.0, "change_in_the_work_function_eV": -0.43, "atoms_around_the_adatom_A": "V 0.00 0.00 0.00; Ru -0.01 0.51 -2.09; Ru 1.34 -1.62 -1.26; Ru -1.36 -1.62 -1.26; Ru 1.31 2.59 -1.28; Ru -1.33 2.59 -1.28; Ru 2.69 0.49 -1.96; Ru -2.71 0.49 -1.96; Ru -0.01 -1.65 -3.55"}}, "clean_surface": {"work_function_eV": {"PBEsol": 4.86, "r²SCAN+rVV10": 4.87, "RPBE": 4.57}, "top_layer's_d_band_centre_from_the_Fermi_level_eV": {"PBEsol": {"Ru": -1.56}}, "largest_Hirshfeld_moment_of_an_atom_muB": {"PBEsol": 0.0, "r²SCAN+rVV10": 0.99, "RPBE": 0.15}}, "free_atom": {"moment_muB": {"PBEsol": 5.0, "r²SCAN+rVV10": 5.0, "RPBE": 5.0}, "has_fractional_occupations_in": ["PBEsol"], "note": "Each is that method's lowest state, while the real atom has 3 unpaired electrons (by ASE's table)."}, "notes_on_the_results": {"doubts": ["For the clean slab, the program warned in RPBE that it couldn't confirm the electronic state as the lowest.", "The clean slab is magnetic in r²SCAN+rVV10 (up to 0.99 μB on an atom) and RPBE (up to 0.15 μB on an atom), but not in PBEsol. That magnetism may be an error of the functional, which its values then carry."]}, "run_times": ["r²SCAN+rVV10 relaxation of a bulk metal in the DFT code (2 atoms): 12 s on 8 vCPUs (AMD EPYC).", "r²SCAN+rVV10 relaxation of a clean slab (64 atoms): 2,455 s on 16 vCPUs (AMD EPYC).", "PBEsol relaxation of a bulk metal in the DFT code (2 atoms): 8 s on 8 vCPUs (AMD EPYC).", "PBEsol relaxation of a clean slab, 2 runs (64 atoms): 76 to 280 s each on 16 vCPUs (AMD EPYC).", "search for sites and paths on the learned potential PET-OMat-S v1.0.0 (65 atoms): 59 s on 8 vCPUs (AMD EPYC).", "PBEsol single points that steer the search in the DFT code, 5 runs (65 atoms): 12 to 20 s each on one H100.", "search for sites and paths on the learned potential PET-OMAD-S v1.0.0, corrected to the DFT points so far, 4 runs (65 atoms): 112 to 242 s each on 8 vCPUs (AMD EPYC, Intel Xeon).", "PBEsol points that settle a minimum, and its search for lower states, in the DFT code, 2 runs (65 atoms): 41 to 46 s each on one H100.", "PBEsol points that settle a saddle, and its search for lower states, in the DFT code, 2 runs (65 atoms): 48 to 68 s each on one H100.", "PBEsol single point of a clean slab, with the search for lower states, in the DFT code (64 atoms): 304 s on 16 vCPUs (AMD EPYC).", "PBEsol states of a free atom in the DFT code (1 atoms): 22 s on 8 vCPUs (AMD EPYC).", "PBEsol single points for the adatom's vibrations in the DFT code, 3 runs (65 atoms): 18 to 27 s each on one H100.", "r²SCAN+rVV10 single point of a clean slab, with the search for lower states, in the DFT code (64 atoms): 448 s on 16 vCPUs (AMD EPYC).", "r²SCAN+rVV10 states of a free atom in the DFT code (1 atoms): 68 s on 8 vCPUs (AMD EPYC).", "r²SCAN+rVV10 points that settle a minimum, and its search for lower states, in the DFT code, 2 runs (65 atoms): 69 to 197 s each on one H100.", "r²SCAN+rVV10 points that settle a saddle, and its search for lower states, in the DFT code, 2 runs (65 atoms): 63 to 89 s each on one H100.", "RPBE relaxation of a bulk metal in the DFT code (2 atoms): 8 s on 8 vCPUs (AMD EPYC).", "RPBE relaxation of a clean slab, 2 runs (64 atoms): 275 to 700 s each on 16 vCPUs (AMD EPYC).", "RPBE single point of a clean slab, with the search for lower states, in the DFT code (64 atoms): 971 s on 16 vCPUs (AMD EPYC).", "RPBE states of a free atom in the DFT code (1 atoms): 31 s on 8 vCPUs (AMD EPYC).", "RPBE points that settle a minimum, and its search for lower states, in the DFT code, 2 runs (65 atoms): 61 to 78 s each on one H100.", "RPBE points that settle a saddle, and its search for lower states, in the DFT code, 2 runs (65 atoms): 100 to 123 s each on one H100."]}